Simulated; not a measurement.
{"formula": "GaTi2S4", "space_group": "Fd-3m", "property": "magnetic ground state among collinear orders", "method": {"name": "r²SCAN", "program": "dft", "known_error": "On metals with no moment on V to Ni or in an f shell in our tests, it told rightly whether a magnet has a net moment or is an antiferromagnet in 4 of 7, gave moments to 7 of 18 that have no magnetic order, and made weak magnets' moments several times too large. Its competing phases and elements may have used any of our builds. Put on one zero, their energies agreed within 0.13 meV per atom in nine of ten, but about one magnetic run in fifty ended in another state."}, "notes": ["The moments are spins alone, and a site's is that within a sphere whose radius is about 0.4 of its atom's shortest bond.", "Without a U, r²SCAN can turn an insulating sulfide or selenide with moments into a metal, as r²SCAN did GaV₄S₈ in our tests, though most such metals had no gap in HSE06 either.", "r²SCAN can give a metal moments that are too large, or that the real one lacks, and can choose the wrong order."], "caution": "Some of these results are doubtful; see the notes after them.", "structure": {"origin_choice": 2, "cell": {"a": 10.176}, "sites": [["Ga", "8a", 0.125, 0.125, 0.125], ["Ti", "16d", 0.5, 0.5, 0.5], ["S", "32e", 0.2552, 0.2552, 0.2552]], "relaxed_in": "r²SCAN", "starting_structure": "a calculated one from the Alexandria database"}, "values": {"magnetic_order": "antiferromagnetic", "kind_of_order_is_decided_in_this_method": true, "net_moment_μB_per_formula_unit": 0.0, "site_moments_μB": {"Ti": [0.92, -0.92]}, "list_of_orders": [{"order": "the ground state's order (spins opposed in 1/3 of the Ti–Ti pairs at 3.60 Å and 2/3 at 6.24 Å)", "energy_meV_per_magnetic_atom": -13.4}, {"order": "parallel spins", "energy_meV_per_magnetic_atom": 0}, {"order": "spins opposed in 2/3 of the Ti–Ti pairs at 3.60 Å and 2/3 at 6.24 Å", "energy_meV_per_magnetic_atom": 9.9}, {"order": "spins opposed in half of the Ti–Ti pairs at 3.60 Å and half at 6.24 Å", "energy_meV_per_magnetic_atom": 11.8}]}, "ground_state": {"method": "r²SCAN", "program": "dft", "energy_above_hull_meV_per_atom": 54}, "notes_on_the_results": {"notes": ["By their coarse meshes of k-points, the list's energies can be several meV off.", "Spins are opposed in 1/3 of the Ti–Ti pairs at 3.60 Å. The spins form (100) layers 2.5 Å apart, two up and two down.", "This is the lowest state found from six collinear starts. The list's distances and energies, per Ti, are from rougher runs with fewer k-points, on the structure relaxed from parallel spins. With the two compared states relaxed and with the full k-points, this state lies 24 meV per Ti below parallel spins. The list leaves out further states, from +14.0 up.", "In its magnetic order, a distortion shifts atoms by up to 0.06 Å, which is averaged out in the structure that is given. Before that averaging, Ti has 6 S (3 at 2.46, 2 at 2.52 and 1 at 2.53 Å)."]}}